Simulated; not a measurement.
{"formula": "Sn2P2S6", "space_group": "Pc", "property": "relaxed structure and ground state", "method": {"name": "vdW-DF-cx", "program": "VASP 6.6.1", "in_general": "The crystal is relaxed with density functional theory in VASP, a plane-wave PAW code, using vdW-DF-cx, a nonlocal van der Waals functional, with spin. DFT starts from a learned potential's guess (PET-MAD or PET-OMat) where that lies near the starting structure, and from the starting structure too where the guess goes far. A few collinear magnetic orders are tried wherever a moment survives, and the relaxation keeps the starting symmetry unless such an order lowers it. All this is at 0 K, for perfectly ordered crystals, without zero-point energy, spin–orbit coupling or a Hubbard U. VASP gives the energies, forces and stresses, and our own optimiser moves the atoms and the cell, with the stress corrected for the finite cutoff."}, "notes": ["Its formula, as written here, counts as 2 formula units."], "structure": {"cell": {"a": 6.507, "b": 7.406, "c": 11.133, "beta": 124.32}, "sites": [["Sn", "2a", 0, 0.1238, 0], ["Sn", "2a", 0.4324, 0.3699, 0.5044], ["P", "2a", 0.0709, 0.3617, 0.6689], ["P", "2a", 0.3351, 0.1421, 0.8038], ["S", "2a", 0.108, 0.0561, 0.2932], ["S", "2a", 0.3023, 0.4435, 0.1782], ["S", "2a", 0.49, 0.0587, 0.696], ["S", "2a", 0.58, 0.2501, 1.0038], ["S", "2a", 0.8287, 0.2479, 0.4702], ["S", "2a", 0.9083, 0.4454, 0.7711]], "relaxed_in": "vdW-DF-cx", "starting_structure": "a measured one from the Crystallography Open Database", "before_relaxation": {"space_group": "Pc", "cell": {"a": 6.513, "b": 7.488, "c": 11.31, "beta": 124}, "sites": [["Sn", "2a", 0, 0.1144, 0], ["Sn", "2a", 0.4363, 0.3755, 0.5009], ["P", "2a", 0.0682, 0.3608, 0.6566], ["P", "2a", 0.322, 0.1447, 0.7904], ["S", "2a", 0.0979, 0.052, 0.278], ["S", "2a", 0.2975, 0.4483, 0.1672], ["S", "2a", 0.4813, 0.0633, 0.6877], ["S", "2a", 0.5606, 0.2437, 0.9879], ["S", "2a", 0.8361, 0.2511, 0.4628], ["S", "2a", 0.8992, 0.4462, 0.7518]]}}, "values": {"volume_Å3_per_atom": 22.16, "density_g_per_cm3": 3.69, "formation_energy_eV_per_atom": -0.399, "band_gap_eV": 1.57, "least_direct_gap_eV": 1.77, "magnetic_order": "none"}, "measured": ["Measured at an unlisted temperature: a = 6.513 Å, b = 7.488 Å, c = 11.310 Å and β = 124.00° (Zeitschrift für Naturforschung B 29, 312, 1974; COD 7222638). The relaxed volume is 3.1% smaller. In the measured cell, the relaxed fractional coordinates put every atom within 0.13 Å of its measured place."], "notes_on_the_results": {"notes": ["Relaxed Sn₂P₂S₆ (its formula unit is taken as SnPS₃): space group Pc, 20 atoms in the primitive cell, 22.16 Å³ per atom, 3.69 g/cm³", "Neighbours: Sn1 and Sn2 have 8 S at 2.87 to 3.29 Å [1 more S at 3.83 to 3.87 Å]. P1 and P2 have 3 S at 2.03 to 2.05 Å and 1 P at 2.22 Å. S1, S2, S3 and S6 have 1 P at 2.04 to 2.05 Å and 3 Sn at 2.87 to 3.29 Å. S4 and S5 have 1 P at 2.03 to 2.04 Å and 2 Sn at 2.91 to 2.97 Å. The shortest Sn–P distance is 3.43 Å.", "DFT ends in this structure both from the starting structure and from a learned potential's guess.", "Formation energy: −0.399 eV per atom, from white Sn (space group I4_1/amd; vdW-DF-cx puts this form 56 meV per atom lower than grey Sn), black P (space group Cmce; measured enthalpies usually start from red P or else from white P, which lies higher) and orthorhombic S₈ (space group Fddd).", "Magnetism: no moments survive from a start with parallel spins.", "Band gap (vdW-DF-cx): 1.57 eV, indirect, from a point near k = (0, 0.34, 0) to a point near k = (0.43, 0.04, −0.71). The least direct gap is 1.77 eV, at a point near k = (0.4, 0, −0.62). Here k is in the reciprocal axes of the conventional cell."]}, "run_times": {"this_calculation": ["VASP, vdW-DF-cx single point, 2 runs (20 atoms, 12 k-points, spin-polarised, light settings): 54 to 59 s each on 32 vCPUs (Intel Xeon).", "The learned potential PET-OMat, finite-difference Hessian to precondition DFT's relaxation, 3 runs (20 atoms): 10 to 17 s each on 4 vCPUs, summing to 39 s.", "VASP, vdW-DF-cx relaxation, 3 runs (20 atoms): from 3.9 min (48 k-points, 3 steps) to 6.0 min (12 k-points, 10 steps) on 32 vCPUs (Intel Xeon), summing to 14 min.", "VASP, vdW-DF-cx single point with band energies (20 atoms, 24 k-points, bands at 121 k-points): 5.4 min on 32 vCPUs (Intel Xeon).", "Together these used 11 vCPU-hours."]}}